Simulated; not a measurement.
{"formula": "Sc5Pt4Ge6", "space_group": "Immm", "property": "optical response and colour of a metal", "method": {"name": "r²SCAN", "program": "dft", "known_error": "In our tests on 21 metals, its reflectance near 633 nm missed the measured one by 4 percentage points in the median, but by 19 to 28 in copper, TiN and AuAl₂, and in an earlier test by 38 in VN."}, "notes": ["The spectrum is that of independent particles, without local fields or spin–orbit coupling. The free electrons' damping isn't calculated, but taken as 0.1 eV. The transitions between bands are smeared by 0.1 eV, and their lifetimes, which would smooth peaks and dips, are left out.", "A reflectance is a flat surface's at normal incidence, and the colour is that of its mirror reflection in daylight. They and ε are means over polarisations. The film is free-standing and has that mean ε, and the sunlight is AM1.5G. The sphere is far smaller than the wavelength, and a value for a range is a mean over photon energy.", "The lowest plasmon is taken as the first energy at which ε₁ rises through zero with an ε₂ under 2, or under 5 if that zero is sharp. The strongest peak of energy loss can lie far higher. Over 8 eV ε₁ often grazes zero, so the plasmon can be many eV wide, and another zero could have counted. Its energy hasn't been tested against measurement."], "values": {"unscreened_plasma_energy_of_free_electrons_eV": 2.23, "least_unscreened_plasma_energy_over_polarisations_eV": 1.59, "polarisation_of_plasmon_and_onset": "along a", "lowest_plasmon_eV": 17.17, "interband_onset_eV": null, "reflectance_percent": {"450 nm": 49, "550 nm": 48, "633 nm": 50, "650 nm": 50}, "permittivity_at_633_nm": {"ε1": 11, "ε2": 20}, "interband_ε2": {"0.5 eV": 33, "0.75 eV": 24, "1 eV": 20, "1.25 eV": 18, "1.5 eV": 19, "2 eV": 20, "3 eV": 17, "5 eV": 9.7}, "colour_CIELAB": {"L*": 75, "a*": 1, "b*": 0, "C*": 1}, "sunlight_absorbed_by_an_opaque_piece_percent": 51, "daylight_through_a_10_nm_film_percent": 22, "width_of_hyperbolic_range_eV": 0.0, "absorption_of_a_small_sphere_in_water_um2_per_um3": {"400 to 700 nm": 11, "700 to 1350 nm": 4.2}, "mean_interband_ε2_from_800_to_2500_nm": 22}, "structure": {"cell": {"a": 4.063, "b": 9.683, "c": 13.355}, "sites": [["Sc", "2a", 0, 0, 0], ["Sc", "4h", 0, 0.1702, 0.5], ["Sc", "4i", 0, 0, 0.2714], ["Pt", "8l", 0, 0.2667, 0.1669], ["Ge", "4j", 0.5, 0, 0.4087], ["Ge", "8l", 0, 0.3737, 0.3566]], "relaxed_in": "r²SCAN", "starting_structure": "a calculated one, made by putting other elements into a structure from the Materials Project or the Crystallography Open Database and relaxing it with the learned potential PET-OMat"}, "ground_state": {"method": "r²SCAN", "program": "dft", "energy_above_hull_meV_per_atom": 36, "magnetic_order": "none"}, "notes_on_the_results": {"notes": ["The free electrons' plasma energy is 2.23 eV (2.9 along a, 2.0 along b and 1.6 along c). The plasmon is given for light polarised along a, where the crystal conducts best. That polarisation's ε₁ first rises through zero at 0.78 eV, but with an ε₂ of 22 that is too damped to count as a plasmon. The lowest zero that is sharp, or has little loss, is the plasmon at 17.17 eV.", "For light polarised along a, the ε₂ of the transitions between bands is already over 1 at 0.3 eV, the lowest energy that is looked at, so no onset is given. A clear window, in which it stays under 1 just above the plasmon, is looked for only where the plasmon lies under 5 eV.", "The absorption of a small sphere of it in water has no strong, clear peak between 0.5 and 5 eV, but rises to 51 μm² per μm³ by 5 eV. The sphere's plasmon needs ε₁ near −3.5 and a small ε₂.", "From 4.20 eV to 5.21 eV, ε₁ is negative for one polarisation and positive for another, and that is the widest of several such stretches. But to count as hyperbolic it has to be larger in size than ε₂ in both, and no such range is 0.05 eV wide. Within that stretch it comes nearest at 4.33 eV, where ε is 0.79 + 10i along a, −0.55 + 13i along b and −0.73 + 9.2i along c."]}, "run_times": {"this_property": ["r²SCAN single point with independent-particle optics (15 atoms, 288 k-points, 123 empty bands, k·p interpolation between the k-points): 97 min on 4 vCPUs (Intel Xeon Platinum 8259CL)."]}}